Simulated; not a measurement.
{"formula": "NbV2Pt", "space_group": "P4_2/mmc", "property": "relaxed structure and formation energy", "method": {"name": "r²SCAN", "program": "dft", "known_error": "On magnetic metals in our tests, it missed measured formation enthalpies by 0.08 eV per atom and volumes by 2% on average. Its competing phases and elements may have used any of our builds. Put on one zero, their energies agreed within 0.13 meV per atom in nine of ten, but about one magnetic run in fifty ended in another state."}, "notes": ["A learned potential took the relaxation's first steps, and DFT finished it. No distortion of lower symmetry was looked for, except any that an order of spins or orbitals brings, so the crystal may be unstable against one.", "The values with spin–orbit coupling rest on a further run, with no atom moved and the spins started along c. All the others leave it out.", "The hull is built from a list of measured and predicted phases of these elements, in the same method. Most of those were relaxed by a learned potential and then loosely by DFT, which in a few left the potential's cell as it was.", "In our tests the cohesive energies of 22 transition metals missed by 0.4 eV per atom on average, and a compound carries its elements' errors in proportion.", "The states at the Fermi level are averaged over about 0.1 eV.", "The formation energy is relative to bcc Nb, bcc V and fcc Pt.", "Our list of phases has no other structure of this formula, so none was compared.", "r²SCAN can give a metal moments that are too large, or that the real one lacks, and can choose the wrong order."], "values": {"formation_energy_eV_per_atom": -0.435, "energy_above_hull_meV_per_atom": 45, "cohesive_energy_eV_per_atom": 5.8, "band_gap_eV": 0.0, "states_at_fermi_level_per_eV_per_atom": 0.87, "unenhanced_sommerfeld_coefficient_mJ_per_K2_per_mol_of_atoms": 2.05, "density_g_per_cm3": 10.63, "volume_Å3_per_atom": 15.22, "magnetic_order": "antiferromagnetic", "kind_of_order_is_decided_in_this_method": true, "net_moment_μB_per_formula_unit": 0.0, "formation_energy_with_spin_orbit_eV_per_atom": -0.444, "band_gap_with_spin_orbit_eV": 0.0, "states_at_fermi_level_with_spin_orbit_per_eV_per_atom": 0.9, "dimensions_of_bonding": 3, "is_polar": false, "nearest_neighbours_Å": {"V–V": 2.45, "Nb–Nb": 2.51, "V–Pt": 2.75}, "neighbours": {"Nb": "2 Nb at 2.51 Å (180° apart), 4 Pt at 2.76 Å and 8 V at 3.03 Å", "V": "6 V (1 at 2.45, 1 at 2.47 and 4 at 3.05 Å), 4 Pt (2 at 2.75 and 2 at 2.80 Å) and 4 Nb at 3.03 Å", "Pt": "8 V (4 at 2.75 and 4 at 2.80 Å) and 4 Nb at 2.76 Å [icosahedron]"}, "lowest_mixture_of_other_formulas": [{"formula": "V3Pt", "space_group": "Pm-3n", "share_of_atoms": 0.667, "formation_energy_eV_per_atom": -0.492, "structure_is_from": "the Materials Project"}, {"formula": "Nb3Pt", "space_group": "Pm-3n", "share_of_atoms": 0.333, "formation_energy_eV_per_atom": -0.457, "structure_is_from": "the Materials Project"}], "energy_above_that_mixture_meV_per_atom": 45}, "structure": {"cell": {"a": 4.929, "c": 5.013}, "sites": [["Nb", "2e", 0, 0, 0.25], ["V", "4k", 0.251, 0.5, 0.5], ["Pt", "2c", 0, 0.5, 0]], "relaxed_in": "r²SCAN", "before_relaxation": {"source": "a calculated one from the Open Quantum Materials Database", "space_group": "P4_2/mmc", "cell": {"a": 4.905, "c": 5.034}, "sites": [["Nb", "2e", 0, 0, 0.25], ["V", "4k", 0.2527, 0.5, 0.5], ["Pt", "2c", 0, 0.5, 0]]}}, "run_times": {"relaxation_and_ground_state": ["The learned potential PET-OMat, first guess at the structure, which DFT may not use (8 atoms): 8 s on 4 vCPUs (AMD EPYC).", "r²SCAN single point, 17 runs: from 9 s (8 atoms, 5×5×5 k-mesh, spin-polarised) to 70 s (16 atoms, 196 k-points, spin-polarised, light settings) on 4 vCPUs (Intel Xeon), summing to 9.9 min.", "r²SCAN single point (8 atoms, 700 k-points, spin-polarised): 15 s on 16 vCPUs (Intel Xeon).", "r²SCAN relaxation, 3 runs (8 atoms, 320 k-points, spin-polarised, 6 steps): 13 to 35 s each on 16 vCPUs (Intel Xeon), summing to 64 s.", "r²SCAN single point (16 atoms, 180 k-points, spin-polarised, light settings): 70 s on 16 vCPUs (Intel Xeon).", "r²SCAN single point (16 atoms, 196 k-points, spin-polarised, light settings): 4.8 min on 4 vCPUs (Intel Xeon).", "r²SCAN single point with band energies (8 atoms, 700 k-points, bands at 301 k-points, spin-polarised): 67 s on 16 vCPUs (Intel Xeon).", "r²SCAN single point with density of states (8 atoms, 6×6×6 k-mesh, 12×12×12 k-mesh for the density of states, spin-polarised): 30 s on 16 vCPUs (Intel Xeon).", "r²SCAN+SOC single point with density of states (8 atoms, 6×6×6 k-mesh, 12×12×12 k-mesh for the density of states): 2.2 min on 16 vCPUs (Intel Xeon).", "Together these used 2.7 vCPU-hours."]}}